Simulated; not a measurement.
{"formula": "SrTe2", "space_group": "C2/c", "property": "refractive index and optical absorption", "method": {"name": "r²SCAN+rVV10 by independent particles, moved to HSE06's gap, without excitons, local fields, phonons or spin–orbit coupling", "program": "dft", "known_error": "In our tests on 54 crystals with direct gaps over 1.2 eV, it missed the refractive index measured below the gap by 3% on average, while Abbe numbers were about a quarter too high, and absorption near the edge was often only half the measured."}, "notes": ["Local fields, which are strong in a molecule or a molecular ion, would lower the index most along its bonds, and can halve the birefringence. If p, d or f levels of Te form a band edge, spin–orbit coupling mixes them, which can brighten a weak or forbidden transition, though not one that parity forbids, and can shrink the spread between polarisations.", "Coordinates of k are in the reciprocal axes of the conventional cell."], "caution": "Some of these results are doubtful; see the notes after them.", "structure": {"cell": {"a": 10.645, "b": 5.048, "c": 9.341, "beta": 120.32}, "sites": [["Sr", "4e", 0, 0.1171, 0.25], ["Te", "8f", 0.1528, 0.387, 0.0374]], "relaxed_in": "r²SCAN+rVV10", "starting_structure": "a guess, made by putting other elements into a known structure and scaling its cell"}, "values": {"refractive_index_at_long_wavelengths": 3.94, "electronic_permittivity": 17.8, "refractive_index_at_589_nm": 1.74, "refractive_index_at_589_nm_by_polarisation": {"along a": 1.1, "along b": 1.72, "perpendicular to the ab plane": 2.41}, "birefringence_at_long_wavelengths": 3.609, "birefringence_at_589_nm": 1.313, "abbe_number": null, "onset_of_direct_absorption_at_1_per_μm_eV": 0.82, "onset_above_band_gap_eV": 0.12, "onset_of_direct_absorption_at_10_per_μm_eV": 1.09, "direct_absorption_at_589_nm_per_μm": 27, "efficiency_of_an_ideal_solar_cell_0.5_μm_thick_by_direct_absorption_percent": 20.4}, "ground_state": {"method": "r²SCAN+rVV10", "program": "dft", "energy_above_hull_meV_per_atom": 69, "magnetic_order": "none"}, "notes_on_the_results": {"notes": ["Every transition is moved up by 0.38 eV, which makes the least direct gap 0.81 eV, as in HSE06. The band gap in HSE06 is 0.70 eV, and without phonons nothing is absorbed between the two.", "The transition across r²SCAN+rVV10's least direct gap, at the zone-boundary point k = (0.5, 0.5, −0.5), is weak: its Kane energy 2|p|²/m is 0.24 eV, as a mean over polarisations. The first transition at that point whose mean Kane energy is 1 eV or more lies 0.25 eV higher.", "Some polarisation reaches 1 per μm at 0.81 eV, and at 1.10 eV all of them do, a spread of 0.29 eV. The first polarisation lies at 13° from a and the last perpendicular to the ab plane, 78° apart.", "Up to 8 eV, the mean ε₂, smoothed by 0.1 eV, has peaks of 43 at 1.2 eV, 6.6 at 3.5 eV and 8.8 at 5.5 eV.", "Light of 589 nm lies above the direct gap, so the index there is the real part of a complex one, which we haven't tested and which can change fast with the wavelength. The mean index rises by 0.7013 from 656 to 486 nm, for an Abbe number of 1.1, which doesn't count, since the crystal absorbs at or near those wavelengths.", "The mean indices, the absorption, its onsets and the efficiency are from n and k averaged over the three principal polarisations, whose permittivities are the eigenvalues of the complex tensor. The electronic permittivity is the mean of those eigenvalues in the static limit, and so needn't be the mean index squared. At 589 nm the three polarisations have indices of 1.10, 1.72 and 2.41, and coefficients 4πk/λ of 69, 11 and 1.6 per μm. The onsets that are given for single polarisations are for linear ones, which needn't be these. Where the polarisations differ much, a real film or powder can be far from their mean, depending on its grains' size and orientation. For the first polarisation, ε₁ is negative, and a flat face would reflect 70% of the light, so the coefficient says how fast light dies away inside the crystal, and not how much of a beam is absorbed. Strong transitions at lower photon energies push at least one polarisation's ε₁ near or below zero there. Local fields and those transitions' lifetimes would move and weaken that resonance, so the values at this wavelength are only rough.", "Sunlight (AM1.5G) offers 60.7 mA/cm² above the band gap of 0.70 eV, of which a film 500 nm thick on a mirror, with no reflection at its front, absorbs 52.7 by direct transitions. With only the radiative loss of a perfect absorber with that gap, a film's efficiency would be 20.4%.", "Spin–orbit coupling, which is left out, narrows the least direct gap by 0.11 eV, and may move the onsets by as much.", "The onsets share the error of HSE06's gap. In our tests on 27 semiconductors to which it gave under 1 eV, HSE06 missed the measured gap by 0.2 eV on average.", "The remaining notes are on the crystal's structure and ground state.", "Another structure of this formula, one built by analogy with a form of BaTe₂, in space group I4/mcm, lies 57 meV per atom below the crystal.", "In r²SCAN+rVV10, a gap as narrow as this crystal's is often half the real one, or less."]}, "run_times": {"this_property": ["HSE06 single point with band energies (6 atoms, 81 k-points, bands at 6 k-points): 15 s on 16 vCPUs (AMD EPYC).", "r²SCAN+rVV10 single point with independent-particle optics (6 atoms, 192 k-points, 90 bands, k·p interpolation between the k-points): 70 s on 4 vCPUs (Intel Xeon).", "r²SCAN+rVV10 single point with independent-particle optics (6 atoms, 192 k-points, 1 k-point for the optics, 19 empty bands): 29 s on 4 vCPUs (Intel Xeon).", "Together these used 11 vCPU-minutes."]}}